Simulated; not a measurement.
{"formula": "Ca3Bi2O7", "space_group": "Cmc2_1", "property": "surface energy and work function", "of": {"face": "(2 0 1)", "terminations": ["half a plane of Bi, with Bi at 0.44 Å and 2 O at 0.73 Å beneath it as cut", "half a plane of Bi, with Ca at 0.17 Å beneath it as cut"]}, "method": {"name": "r²SCAN on a slab", "program": "dft", "known_error": "In our r²SCAN tests, work functions were 0.2 eV too low on average and up to 0.7 (37 faces of 16 crystals), and five elements' mean surface energies within 21% of measurement; compounds' are untested."}, "notes": ["The surface stress is rough: in our test on one face of a metal, it went from 0.8 to 1.9 N/m with the mesh and the thickness.", "The cut leaves half of one plane on each side, and a face that ends in a whole plane can have very different values.", "The slab's two sides differ, so its energy and stress are their means, and any pair of numbers is in the order of the terminations.", "The slab is bare and stoichiometric. A learned potential (PET-OMat) chose its cut and starting positions, from which r²SCAN relaxed it, with its middle held. A reconstruction may have been missed, and no other thickness was tried.", "The values leave out spin–orbit coupling."], "caution": "Some of these results are doubtful; see the notes after them.", "values": {"mean_surface_energy_J_per_m2": 0.82, "work_function_eV": [3.49, 3.69], "mean_tensile_surface_stress_averaged_over_directions_N_per_m": 1.2, "outer_atoms_move_out_from_slab_middle_A": [{"Bi": -0.15}, {"Bi": -0.29}]}, "structure": {"cell": {"a": 20.144, "b": 5.811, "c": 6.051}, "sites": [["Ca", "4a", 0, 0.2299, 0], ["Ca", "8b", 0.1958, 0.2394, 0.1231], ["Bi", "8b", 0.1039, 0.2548, 0.5566], ["O", "4a", 0, 0.3892, 0.6286], ["O", "8b", 0.0772, 0.0591, 0.2464], ["O", "8b", 0.135, 0.444, 0.8538], ["O", "8b", 0.2047, 0.1306, 0.4993]], "relaxed_in": "r²SCAN", "starting_structure": "a calculated one from the Materials Project", "slab": {"atoms": 96, "thickness_A": 10.4, "surface_cell": {"a": 11.62, "b": 12.1, "gamma": 103.9}}}, "ground_state": {"method": "r²SCAN", "program": "dft", "energy_above_hull_meV_per_atom": 64, "magnetic_order": "none"}, "notes_on_the_results": {"notes": ["Relaxing forms new Ca–O bonds of 2.26 Å in place of severed ones.", "It moves O atoms by up to 1.0 Å, so the values are of a face that has rearranged, and may no longer end as it was cut.", "Relaxed in a learned potential, the crystal itself gains a little by distorting, which may have lowered this surface energy by up to 0.06 J/m².", "The cut breaks 11.7 Ca–O (2.36 to 2.76 Å) and 8.8 Bi–O (2.18 to 2.28 Å) bonds per nm², besides 1.5 Ca–O (3.12 Å) contacts, for the two new faces together.", "Another cut of this face gives 0.82 J/m², as the mean of its two sides.", "The remaining notes are on the crystal's structure and ground state.", "By the formula's charges, its Bi has a partly filled s shell, so in the real crystal those ions may split into two valences and open a gap. In our tests BaBiO₃, SrBiO₃ and BiO₂ were metals with one Bi site, but had gaps in lower forms with two."]}, "run_times": {"this_property": ["The learned potential PET-OMat, first guess at the structure, which DFT may not use (24 atoms): 12 s on 4 vCPUs (Intel Xeon).", "The learned potential PET-OMat, screening and relaxations of candidate slabs, 4 runs (at most 112 atoms): from 2.4 min (1 face) to 12 min (14 faces) on 16 vCPUs (AMD EPYC), summing to 23 min.", "r²SCAN relaxation in a fixed cell, 4 runs (cell with vacuum): from 92 s (48 atoms, 21 k-points, 7 steps) to 4.4 min (96 atoms, 12 k-points, 15 steps) on 16 vCPUs (AMD EPYC), summing to 12 min.", "r²SCAN single point, 8 runs: from 78 s (24 atoms, 648 k-points) to 5.0 min (96 atoms, 25 k-points, cell with vacuum) on 16 vCPUs (AMD EPYC), summing to 20 min.", "r²SCAN single point with band energies, 2 runs (48 atoms, cell with vacuum): 1.8 min (54 k-points, bands at 14 k-points) and 3.2 min (50 k-points, bands at 22 k-points) on 16 vCPUs (AMD EPYC).", "Together these used 16 vCPU-hours.", "These runs were for 4 cuts of its faces together."]}}